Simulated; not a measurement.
{"formula": "LaRuSbO", "space_group": "P4/nmm", "property": "Mössbauer parameters", "of": {"nucleus": "99Ru"}, "method": {"name": "r²SCAN", "program": "dft", "known_error": "In our tests its isomer shifts missed 11 measured ones by 0.06 mm/s on average, of a range of 1.9."}, "notes": ["The parameters are for atoms at rest. Velocities are for the γ ray of 89.4 keV. The coupling is eQVzz, for the excited level's tabulated quadrupole moment Q of +231 mb (Stone, IAEA, INDC(NDS)-0833, 2021).", "The isomer shift is against Ru metal, from the density at the nucleus by a straight line that is fitted to the measured shifts of 11 sites. Four of those are complex ions, which we calculated in salts of our own choice. We haven't compared this nucleus's calculated couplings with measured ones.", "Spin–orbit coupling is left out, which can move the gradients at and beside Sb. In our tests it moved some heavy elements' by next to nothing, and Bi's in Bi₂Se₃ by over half."], "structure": {"origin_choice": 2, "cell": {"a": 4.257, "c": 8.922}, "sites": [["La", "2c", 0.25, 0.25, 0.3727], ["Ru", "2a", 0.75, 0.25, 0], ["Sb", "2c", 0.25, 0.25, 0.8377], ["O", "2b", 0.75, 0.25, 0.5]], "relaxed_in": "r²SCAN", "starting_structure": "a calculated one from the Alexandria database"}, "values": {"sites": {"Ru": {"isomer_shift_mm_per_s": -0.58, "quadrupole_coupling_mm_per_s": 0.31, "Vzz_1e21_V_per_m2": 3.94, "asymmetry": 0, "Vzz_axis": "along c"}}}, "ground_state": {"method": "r²SCAN", "program": "dft", "energy_above_hull_meV_per_atom": 21, "magnetic_order": "none"}, "notes_on_the_results": {"notes": ["By Löwdin's projections, Ru's d orbitals hold 7.59 electrons, and dxy + dx²−y² − (dxz + dyz)/2 − dz² is −0.19, with z along the axis of Vzz. These counts move charge from anions to cations, so they compare only between sites with like neighbours, and to about 0.03 electron. A positive imbalance makes Vzz more positive, but uneven p orbitals, which aren't counted, often outweigh it."]}, "run_times": {"this_property": ["r²SCAN single point with electric field gradients (8 atoms, 2,352 k-points): 12 s on 16 vCPUs (AMD EPYC).", "r²SCAN single point with electric field gradients (8 atoms, 1,152 k-points): 24 s on 4 vCPUs (AMD EPYC).", "r²SCAN single point (8 atoms, 512 k-points): 17 s on 4 vCPUs (AMD EPYC).", "Together these used 5.9 vCPU-minutes."]}}